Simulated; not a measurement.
{"formula": "Mg4W2O9", "space_group": "C2/c", "property": "band gap and magnetic moments under pressure", "method": {"name": "r²SCAN+U (U = 3 eV on W), from cells of slightly less and more volume with the shape and atoms relaxed, at 0 K", "program": "dft", "known_error": "In our tests of r²SCAN on nine mostly stiff crystals without moments, the gap's dE/d ln V was on average 1.0 eV from the measured one and its dE/dP 7 meV per GPa, though a soft crystal's error per GPa can be many times that, and those tests say nothing of a magnet's slopes."}, "notes": ["The slopes leave out spin–orbit coupling, which can change them.", "The remaining notes are on the crystal's structure and ground state.", "The gap in r²SCAN+U may be too narrow, but a U on Mo or W can also open a gap in a crystal that is really a metal.", "The magnetic orders were compared without spin–orbit coupling, which is strong on W, and can change which is lowest.", "r²SCAN+U can choose the wrong magnetic order, or give one to a crystal that really has none.", "A U can give moments to a compound with one d electron that really has none, as it does the metal SrVO₃, and VO₂, whose ions really pair."], "caution": "Some of these results are doubtful; see the notes after them.", "values": {"gap_slope_with_pressure_meV_per_GPa": -3.8, "gap_slope_with_log_volume_eV": 0.59, "least_direct_gap_slope_with_log_volume_eV": 0.62, "log_moment_slope_with_log_volume": 0.16, "hydrostatic_bulk_modulus_GPa": 157}, "structure": {"cell": {"a": 8.996, "b": 5.123, "c": 13.932, "beta": 90.87}, "sites": [["Mg", "8f", 0.1694, 0.0043, 0.3109], ["Mg", "8f", 0.1724, 0.0027, 0.5177], ["W", "8f", 0.0031, 0.493, 0.6444], ["O", "4e", 0, 0.2174, 0.25], ["O", "8f", 0.0119, 0.1749, 0.9137], ["O", "8f", 0.1481, 0.3564, 0.751], ["O", "8f", 0.1549, 0.301, 0.4165], ["O", "8f", 0.1741, 0.3466, 0.0857]], "relaxed_in": "r²SCAN+U (U = 3 eV on W)", "starting_structure": "a calculated one from the Alexandria database"}, "ground_state": {"method": "r²SCAN+U", "program": "dft", "energy_above_hull_meV_per_atom": 64, "band_gap_eV": 1.56, "band_gap_with_spin_orbit_eV": 1.56, "magnetic_order": "ferromagnetic", "kind_of_order_is_decided_in_this_method": false}, "notes_on_the_results": {"notes": ["With 2% less and more volume (steps of 0.02 in ln V), and the shape and atoms relaxed, in the same magnetic order, the pressure changes by +3.29 and −2.99 GPa, which is a bulk modulus of 157 GPa. Each 1% of volume changes a by 0.33%, b by 0.27% and c by 0.40%, and the angles too.", "The r²SCAN+U gap changes by −11 meV when squeezed and by +13 meV when stretched, so dE/d ln V is 0.59 eV and dE/dP is −3.8 meV per GPa.", "The least direct gap changes by −11 meV when squeezed and by +14 meV when stretched, so its dE/d ln V is 0.62 eV and its dE/dP is −4.0 meV per GPa.", "The integral of the spin density's size, which is 0.15 μB per atom, changes by −0.33% when squeezed and by +0.32% when stretched, so d ln m/d ln V is 0.16. The net moment doesn't change.", "A slope of under 1 eV in the volume is within the method's error, so even its sign is unsure.", "The remaining notes are on the crystal's structure and ground state.", "The lowest calculated mixture of competing phases rests on the fitted energy of W, with which that metal's compounds are usually off by 0.1 eV for each of its atoms, and seldom by over 0.3. Alloys and other metal-rich compounds of W are left out in r²SCAN+U, and one of them might lower the mixture.", "The magnetic order is undecided, since the lowest states are too close to rank with confidence.", "The gap depends on the order: in r²SCAN+U and on the same k-points, another state, with opposed spins and no net moment, has a gap that is 0.08 eV wider.", "A U works against bonds between atoms of Mo or W, and favours moments in their place: in our tests with r²SCAN, it removed the pairs of MoO₂'s measured structure, and took the real La₂Mo₂O₇ from 9 to 67 meV per atom above the hull. Here such atoms have moments and lie near enough to bond, so those moments, the structure and any gap may be false, and the crystal may seem more stable than it is."]}, "run_times": {"this_property": ["r²SCAN+U relaxation in a fixed cell, 7 runs (30 atoms, 120 k-points, spin-polarised): from 33 s (1 step) to 1.8 min (8 steps) on 16 vCPUs (AMD EPYC), summing to 9.2 min.", "r²SCAN+U single point with band energies, 3 runs (30 atoms, 120 k-points, spin-polarised): from 30 s to 79 s (both of those: bands at 38 k-points) on 16 vCPUs (AMD EPYC), summing to 2.4 min.", "Together these used 3.1 vCPU-hours."]}}